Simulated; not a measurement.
{"reaction": "[Sr(H₂O)₉]²⁺ + C₂H₄NO₂⁻ ⇌ [Sr(C₂H₄NO₂)(H₂O)₇]⁺ + 2 H₂O", "what": "Binding of C₂H₄NO₂⁻, to give Sr(II) with 1 × glycinate, at a net charge of +1", "ligand": {"name": "glycinate", "as_a_neutral_molecule": "C₂H₅NO₂", "SMILES_without_its_movable_protons,_and_with_its_donors_numbered": "[NH2:1]CC([O-:2])=[O:3]"}, "about": "An equilibrium in water at 25 °C and infinite dilution, of the sort that decides what wet etches, cleans and polishes dissolve and keep in solution. A complex here has one central atom, and is given in its lowest form found, with whatever number of bound waters that has. Ions and ligands are crossed to fill series, so many of these species would really precipitate, polymerise or react further, or form too slowly to be seen, and none of that is considered.", "series": ["Binding of C₂H₄NO₂⁻, to give M(II) with 1 × glycinate, at a net charge of +1", "Binding of L, with a charge of −1, to give Sr(II) with 1 × L, at a net charge of +1", "Binding of C₂H₄NO₂⁻, to give Sr(II) with n × glycinate, at a net charge of +2 − n"], "method": {"solvent": "There are two models of the water, both inside a continuum. The fuller one gives each solute 12 explicit outer waters, beyond any that are bound to its centre. The other has no outer waters. The continuum has no hydrogen bonds, and hydrates small or highly charged ions too weakly, so without outer waters a reaction that neutralises charge is often too favourable by many powers of ten.", "structures": "The learned potential OrbMol-v2, with a cheap continuum and corrections from DFT, searched the number of bound waters, the donors, the protons' places, the shape and the conformation. The lowest forms were then relaxed in B3LYP-D4 by PySCF, in C-PCM water with SMD's radii, with def2-SVP on H to F, def2-TZVP on heavier atoms (less the main groups' f functions), and diffuse functions on N, chalcogens and halogens. They were ranked by their free energy in ωB97M-V, the main method, less 8 kJ/mol for each bound water, which is our estimate of its gain from outer waters. The lowest was given outer waters, as were any close second and any likely form with one or two more bound waters, which may last only among outer ones. The lowest of those was then taken, by that method and the potential's vibrations, or by DFT's own where those were in doubt. It's used in every method. The model with no outer waters uses the form from which that cluster was begun, which needn't be its own lowest. Except under its clusters, a species is described below as it is with no outer waters.", "outer_waters": "The learned potential searched about 250 arrangements of the outer waters on that form, and B3LYP-D4 relaxed the whole of the likeliest cluster in which the solute keeps its protons and ligands. Its vibrations are from one-sided differences of DFT's forces, less the potential's estimate of their anharmonic error. A solute X has the chemical potential of X(H₂O)₁₂, less that of (H₂O)₁₂ at a twelfth of the liquid's concentration. One minimum so stands for the liquid's many arrangements. Bound waters may come off as it relaxes, which leaves more than 12 outer ones, and those further ones are subtracted at water's own chemical potential. The solute's conformation isn't searched again among the waters, so it may keep an inner hydrogen bond that they would really open. A free ligand, or an ion with only water's ligands, usually has the mean of two or three independent searches. Any CCSD(T) value with outer waters is ωB97M-V's, plus what CCSD(T) changes in the reaction without them, in which each proton is for this counted as H₃O⁺ less H₂O. There is none if a species has another form among the waters.", "free_energies": "All methods share the terms for nuclear motion: a rigid rotor with B3LYP-D4's unscaled harmonic vibrations, from differences of its forces, with Grimme's free-rotor entropy for modes under about 100 cm⁻¹. Small imaginary wavenumbers, which waters' nearly free turns often give, count as real. The terms include the spin's multiplicity and the symmetry number, which for a complex and its clusters is that of its donors on the nearest ideal polyhedron, halved if it's chiral and its ligand isn't. A linear complex has the whole molecule's, if that is larger. Other forms, conformers and orbital degeneracy aren't counted. Solutes are at 1 mol/L, and water is the pure liquid.", "energies": "Final energies are single points by PySCF, in the def2-TZVPD basis with density fitting, in SMD's continuum of water at 25 °C, with SMD18's radii for Br and I and at least 2 Å for each metal. Elements past Kr have def2's scalar-relativistic core potentials, and there is no other relativity, no spin–orbit coupling and no counterpoise correction. The second continuum is C-PCM, with 1.2 times the van der Waals radii (1.32 Å for H, and at least 2.4 Å for metals) and no surface tensions. The values in a vacuum are on the same structures. There most ions with two or more negative charges don't bind their last electrons, which only the basis holds in.", "water": "With outer waters, a water molecule's chemical potential is the step from (H₂O)₁₂ to (H₂O)₁₃, by the means of about 16 searches of each. Without them, it's that of one molecule in the continuum, at 55.34 mol/L.", "properties": "Charges, spins and Wiberg's bond orders are of ωB97M-V's orbitals in SMD, in intrinsic atomic orbitals that are built on the free atoms' Hartree–Fock orbitals. The frontier levels are that calculation's too, where the lowest empty one is often a diffuse state, and the dipole is about the centre of mass.", "tests": "Of 464 species that were searched again with twice the starts, 13 came out over 14 kJ/mol lower with outer waters, which is 2.5 powers of ten in a constant, and 13 as much higher. The largest fall was 25 kJ/mol. Of 925 searches of outer waters on ions that had several, 1 ended over 25 kJ/mol above their middle one, or the lower of two. Such a stray is left out, but wouldn't be noticed in a complex with a ligand, which nearly always has only one. In 189 reactions with no outer waters, ωB97M-V/def2-QZVPPD was 2.9 kJ/mol from the main method on average (4.2% of their free energies' mean size). In 189 reactions with no outer waters, ωB97M-V by Psi4 was 0.9 kJ/mol from the main method on average (1.3% of their free energies' mean size).", "runs": "The runs below include those on rival forms, whose warnings needn't apply to the forms that are used."}, "results": [{"model": "with 12 outer waters", "equation": "[Sr(H₂O)₉]²⁺ + C₂H₄NO₂⁻ ⇌ [Sr(C₂H₄NO₂)(H₂O)₇]⁺ + 2 H₂O", "known_error": "Against 553 binding constants that were measured, or follow from measured constants, ωB97M-V's values with 12 outer waters were 2.5 powers of ten off on average (50% of their mean size), with a mean error of +1.8. The other methods' average misses were: PBE0-D3(BJ) 3.3, r²SCAN-D4 2.9, CCSD(T) 2.5 (on 131). Between like-charged cases that differ only in the ion or the ligand, the 2741 changes were off by 67% of their measured mean size, and 92% of the 1754 of a power of ten or more had the right sign. Within one oxidation state, the 2708 changes were off by 67% of their measured mean size, and 92% of the 1736 of a power of ten or more had the right sign. The check of ωB97M-V, whose marks were 2 powers of ten, 50% and 85%, was missed. For the 172 with a ligand that we class, like this one, as binding by two donors, the mean error was +2.3, with a standard deviation of 1.8. For the 137 with this case's charges, the mean error was +1.3, with a standard deviation of 2.0. For the 11 with this ion, the mean error was +0.3, with a standard deviation of 3.9. For the 20 with this ligand, the mean error was +0.5, with a standard deviation of 1.9.", "scatter": "Independent searches of one solute's outer waters scatter by about 6 kJ/mol, which here is a standard deviation of about 1.4 in the value.", "log₁₀ K of binding": {"ωB97M-V": -2.9, "PBE0-D3(BJ)": -1.8, "r²SCAN-D4": -3.2}, "agreement": "The 3 methods agree in sign, and span 1.4, or 48% of ωB97M-V's value. They share the structures and the model of the water, whose errors aren't in that spread."}, {"model": "with no outer waters", "equation": "[Sr(H₂O)₉]²⁺ + C₂H₄NO₂⁻ ⇌ [Sr(C₂H₄NO₂)(H₂O)₇]⁺ + 2 H₂O", "known_error": "Against 553 binding constants that were measured, or follow from measured constants, ωB97M-V's values with no outer waters were 9.3 powers of ten off on average (185% of their mean size), with a mean error of +9.3. The other methods' average misses were: PBE0-D3(BJ) 10.0, r²SCAN-D4 10.1, LC-ωPBE-D3(BJ) 10.4, CCSD(T) 9.1 (on 188). Between like-charged cases that differ only in the ion or the ligand, the 2741 changes were off by 121% of their measured mean size, and 93% of the 1754 of a power of ten or more had the right sign. Within one oxidation state, the 2708 changes were off by 120% of their measured mean size, and 93% of the 1736 of a power of ten or more had the right sign. The check of ωB97M-V, whose marks were 2 powers of ten, 50% and 85%, was missed. For the 172 with a ligand that we class, like this one, as binding by two donors, the mean error was +9.8, with a standard deviation of 4.6. For the 137 with this case's charges, the mean error was +7.7, with a standard deviation of 4.2. For the 11 with this ion, the mean error was +4.6, with a standard deviation of 4.9. For the 20 with this ligand, the mean error was +7.0, with a standard deviation of 3.0.", "log₁₀ K of binding": {"ωB97M-V": 4.5, "PBE0-D3(BJ)": 6.0, "r²SCAN-D4": 5.5, "LC-ωPBE-D3(BJ)": 5.4}, "agreement": "The 4 methods agree in sign, and span 1.5, or 33% of ωB97M-V's value. They share the structures and the model of the water, whose errors aren't in that spread.", "in_another_continuum": {"ωB97M-V in C-PCM": 8.1}}], "free_energy's_parts_kJ_per_mol": {"ωB97M-V energy in a vacuum": -753.5, "ωB97M-V SMD solvation": 717.4, "B3LYP-D4 nuclear motion, with spin and symmetry": 10.7, "total with no outer waters": -25.4, "ωB97M-V change to the model with outer waters": 42.2, "total with 12 outer waters": 16.8}, "species": [{"species": "[Sr(H₂O)₉]²⁺", "spin": "singlet", "coordination_number": 9, "shape": "tricapped trigonal prismatic", "bonds_to_the_centre": [{"donor": "H₂O", "B3LYP-D4_lengths_Å": [2.649, 2.651, 2.651, 2.652, 2.655, 2.657, 2.689, 2.695, 2.705], "ωB97M-V_bond_orders": [0.05, 0.05, 0.05, 0.05, 0.05, 0.05, 0.04, 0.04, 0.04]}], "ωB97M-V_charges_e": {"Sr": 1.78, "H₂O, on average": 0.02}, "most_positive_proton": {"on": "O", "ωB97M-V_charge_e": 0.421, "B3LYP-D4_bond_length_Å": 0.969}, "ωB97M-V_levels_eV": {"highest filled": -11.911, "lowest empty": 0.243}, "ωB97M-V_dipole_D": 2.16, "ωB97M-V_SMD_solvation_energy_kJ_per_mol": -810.6, "B3LYP-D4_zero_point_energy_kJ_per_mol": 547.8, "B3LYP-D4_symmetric_stretch_of_the_bonds_to_the_centre_cm⁻¹": 219, "symmetry_number": 6, "searched": {"relaxations by the learned potential": 264, "constitutions ranked by DFT": 10, "forms that DFT began to relax": 6}, "other_forms": [{"form": "[Sr(H₂O)₈]²⁺", "spin": "singlet", "shape": "square antiprismatic", "donors": {"H₂O": 8}, "free_energy_above_it_with_no_outer_waters_kJ_per_mol": {"ωB97M-V": 1.1, "PBE0-D3(BJ)": -2.7, "r²SCAN-D4": 2.9, "LC-ωPBE-D3(BJ)": -4.3}}, {"form": "[Sr(H₂O)₇]²⁺", "spin": "singlet", "shape": "capped trigonal prismatic", "donors": {"H₂O": 7}, "free_energy_above_it_with_no_outer_waters_kJ_per_mol": {"ωB97M-V": 0.8, "PBE0-D3(BJ)": -6.0, "r²SCAN-D4": 3.9, "LC-ωPBE-D3(BJ)": -8.9}}], "forms_compared_with_outer_waters": {"about": "Each is from its own search, and as DFT left it. Their free energies are by ωB97M-V and the learned potential's vibrations, and are unsure by about 10 kJ/mol. ", "forms": [{"form": "[Sr(H₂O)₉]²⁺", "spin": "singlet", "shape": "capped square antiprismatic", "donors": {"H₂O": 9}, "free_energy_kJ_per_mol": 0}, {"form": "[Sr(H₂O)₇]²⁺", "spin": "singlet", "shape": "capped trigonal prismatic", "donors": {"H₂O": 7}, "free_energy_kJ_per_mol": 7}]}, "its_clusters_with_outer_waters": [{"hydrogen_bonds_given_to_the_outer_waters": 16, "hydrogen_bonds_taken_from_them": 8, "ωB97M-V_charge_on_them_e": 0.35, "B3LYP-D4_bonds_to_the_centre_Å": {"H₂O": [2.667, 2.672, 2.692, 2.709, 2.725, 2.726, 2.738, 2.742, 2.793]}, "ωB97M-V_chemical_potential_less_that_with_no_outer_waters_kJ_per_mol": 20.3}, {"hydrogen_bonds_given_to_the_outer_waters": 15, "hydrogen_bonds_taken_from_them": 6, "ωB97M-V_charge_on_them_e": 0.44, "B3LYP-D4_bonds_to_the_centre_Å": {"H₂O": [2.648, 2.669, 2.695, 2.701, 2.701, 2.717, 2.749, 2.789, 2.792]}, "ωB97M-V_chemical_potential_less_that_with_no_outer_waters_kJ_per_mol": 24.8}]}, {"species": "C₂H₄NO₂⁻", "spin": "singlet", "most_positive_proton": {"on": "N", "ωB97M-V_charge_e": 0.298, "B3LYP-D4_bond_length_Å": 1.021}, "ωB97M-V_most_negative_donor's_charge_e": -0.8, "ωB97M-V_levels_eV": {"highest filled": -9.152, "lowest empty": 1.204}, "ωB97M-V_dipole_D": 8.14, "ωB97M-V_SMD_solvation_energy_kJ_per_mol": -314.9, "B3LYP-D4_zero_point_energy_kJ_per_mol": 174.2, "symmetry_number": 1, "searched": {"relaxations by the learned potential": 132, "constitutions ranked by DFT": 1, "forms that DFT began to relax": 1}, "its_clusters_with_outer_waters": [{"hydrogen_bonds_given_to_the_outer_waters": 0, "hydrogen_bonds_taken_from_them": 6, "ωB97M-V_charge_on_them_e": -0.44, "ωB97M-V_chemical_potential_less_that_with_no_outer_waters_kJ_per_mol": -21.5}, {"hydrogen_bonds_given_to_the_outer_waters": 0, "hydrogen_bonds_taken_from_them": 6, "ωB97M-V_charge_on_them_e": -0.46, "ωB97M-V_chemical_potential_less_that_with_no_outer_waters_kJ_per_mol": -17.7}, {"hydrogen_bonds_given_to_the_outer_waters": 0, "hydrogen_bonds_taken_from_them": 5, "ωB97M-V_charge_on_them_e": -0.42, "ωB97M-V_chemical_potential_less_that_with_no_outer_waters_kJ_per_mol": -10.9}]}, {"species": "[Sr(C₂H₄NO₂)(H₂O)₇]⁺", "spin": "singlet", "coordination_number": 8, "shape": "dodecahedral", "bonds_to_the_centre": [{"donor": "carboxyl O of C₂H₄NO₂", "B3LYP-D4_lengths_Å": [2.616], "ωB97M-V_bond_orders": [0.05]}, {"donor": "H₂O", "B3LYP-D4_lengths_Å": [2.589, 2.591, 2.609, 2.61, 2.612, 2.64, 2.728], "ωB97M-V_bond_orders": [0.06, 0.06, 0.05, 0.05, 0.05, 0.05, 0.04]}], "ωB97M-V_charges_e": {"Sr": 1.78, "C₂H₄NO₂": -0.72, "H₂O, on average": -0.01}, "most_positive_proton": {"on": "O", "ωB97M-V_charge_e": 0.426, "B3LYP-D4_bond_length_Å": 0.969}, "ωB97M-V_levels_eV": {"highest filled": -9.729, "lowest empty": 0.356}, "ωB97M-V_dipole_D": 17.42, "ωB97M-V_SMD_solvation_energy_kJ_per_mol": -346.6, "B3LYP-D4_zero_point_energy_kJ_per_mol": 612.0, "symmetry_number": 1, "searched": {"relaxations by the learned potential": 528, "constitutions ranked by DFT": 93, "forms that DFT began to relax": 12}, "other_forms": [{"form": "[Sr(C₂H₄NO₂)(H₂O)₆]⁺", "spin": "singlet", "shape": "square antiprismatic", "donors": {"amine N of C₂H₄NO₂": 1, "carboxyl O of C₂H₄NO₂": 1, "H₂O": 6}, "free_energy_above_it_with_no_outer_waters_kJ_per_mol": {"ωB97M-V": 3.2, "PBE0-D3(BJ)": 6.2, "r²SCAN-D4": 12.3, "LC-ωPBE-D3(BJ)": -0.7}}, {"form": "[Sr(C₂H₄NO₂)(H₂O)₅]⁺", "spin": "singlet", "shape": "pentagonal bipyramidal", "donors": {"amine N of C₂H₄NO₂": 1, "carboxyl O of C₂H₄NO₂": 1, "H₂O": 5}, "free_energy_above_it_with_no_outer_waters_kJ_per_mol": {"ωB97M-V": 4.1, "PBE0-D3(BJ)": 3.7, "r²SCAN-D4": 14.4, "LC-ωPBE-D3(BJ)": -4.9}}], "B3LYP-D4_harmonic_wavenumbers_cm⁻¹": "70i 70i 3i 37 40 49 53 56 64 69 73 79 83 93 96 103 104 106 117 138 143 153 163 166 172 179 188 192 201 215 222 226 234 244 263 295 318 322 329 341 353 366 417 474 504 600 630 640 696 770 886 914 976 1040 1086 1162 1295 1364 1417 1469 1561 1571 1571 1574 1575 1590 1591 1598 1635 2891 3010 3110 3341 3492 3557 3566 3767 3769 3771 3773 3820 3824 3828 3845 3849 3850 3855", "B3LYP-D4_atoms_Å": "Sr 0.000 0.000 0.000; N 2.971 -2.093 2.391; C 1.953 -2.134 3.444; C 0.552 -1.824 2.917; O 0.326 -1.979 1.679; O -0.311 -1.421 3.742; H 2.865 -2.889 1.758; H 3.899 -2.182 2.808; H 2.199 -1.386 4.211; H 1.894 -3.113 3.958; O 0.795 0.502 -2.412; O 0.543 2.530 0.336; O 2.355 0.203 1.063; O -1.540 0.372 2.074; O -2.033 1.380 -0.965; O 1.284 -2.259 -0.831; O -1.773 -1.692 -0.902; H 0.933 1.381 -2.798; H 1.330 -0.101 -2.951; H 1.405 2.885 0.601; H 0.069 3.274 -0.065; H 3.127 0.660 0.701; H 2.700 -0.635 1.515; H -1.662 1.231 2.506; H -1.240 -0.248 2.786; H -2.559 1.955 -0.388; H -1.993 1.848 -1.813; H 1.223 -2.502 0.118; H 2.233 -2.208 -1.020; H -1.526 -2.549 -1.283; H -2.525 -1.386 -1.432", "its_clusters_with_outer_waters": [{"hydrogen_bonds_given_to_the_outer_waters": 13, "hydrogen_bonds_taken_from_them": 6, "ωB97M-V_charge_on_them_e": 0.27, "B3LYP-D4_bonds_to_the_centre_Å": {"carboxyl O of C₂H₄NO₂": [2.522], "H₂O": [2.57, 2.657, 2.677, 2.684, 2.711, 2.713, 2.753]}, "ωB97M-V_chemical_potential_less_that_with_no_outer_waters_kJ_per_mol": 30.0}], "the_first_cluster's_B3LYP-D4_atoms_Å": "Sr 0.000 0.000 0.000; N 2.139 -2.367 2.805; C 0.880 -2.537 3.535; C -0.340 -2.143 2.702; O -0.205 -2.054 1.449; O -1.421 -1.925 3.318; H 2.200 -3.032 2.030; H 2.926 -2.566 3.424; H 0.896 -1.907 4.437; H 0.712 -3.577 3.877; O 1.779 1.091 -1.730; O 0.267 2.651 0.514; O 2.130 0.050 1.589; O -1.890 0.323 1.712; O -1.872 1.378 -1.342; O 1.769 -1.762 -1.161; O -1.290 -1.643 -1.674; H 1.558 2.028 -1.937; H 1.710 0.622 -2.580; H 0.904 2.793 1.256; H 0.621 3.115 -0.267; H 2.914 0.062 1.000; H 2.180 -0.842 2.081; H -2.553 1.002 1.970; H -1.958 -0.419 2.351; H -2.090 2.246 -0.941; H -1.514 1.558 -2.247; H 1.823 -2.663 -0.753; H 2.657 -1.379 -1.025; H -0.837 -1.578 -2.537; H -2.212 -1.323 -1.829; O 3.952 0.013 -0.531; H 3.352 0.602 -1.046; H 4.858 0.278 -0.749; O -3.771 -0.492 -1.775; H -4.192 -0.356 -2.637; H -3.228 0.321 -1.618; O 0.757 -0.975 -3.586; H 1.231 -1.419 -2.841; H 1.082 -1.394 -4.397; O -0.192 -5.315 0.974; H -0.860 -4.926 0.352; H -0.241 -6.272 0.831; O -0.677 1.602 -3.771; H -0.200 0.749 -3.800; H -1.281 1.614 -4.552; O 2.104 -4.160 0.094; H 2.599 -4.813 -0.423; H 1.287 -4.632 0.400; O -2.429 1.733 -5.883; H -3.022 0.967 -5.932; H -1.997 1.761 -6.752; O 1.912 2.522 2.674; H 2.776 2.960 2.672; H 2.089 1.588 2.388; O -2.250 3.616 0.295; H -1.307 3.409 0.515; H -2.271 4.552 0.048; O -1.968 -4.144 -0.726; H -1.661 -3.280 -1.095; H -2.182 -4.687 -1.499; O -3.710 2.345 2.213; H -3.592 2.769 3.077; H -3.249 2.937 1.570; O 0.668 3.529 -2.257; H 1.146 4.202 -2.766; H 0.134 3.025 -2.912"}], "run_times": ["a search by a learned potential (OrbMol-v2, with a cheap continuum), with single points by B3LYP-D4 in C-PCM water in PySCF, 4 runs (3 to 34 atoms): 18 to 1,107 s each on 8 vCPUs (AMD EPYC, Intel Xeon).", "relaxation of the likeliest forms by B3LYP-D4 in C-PCM water, in PySCF (28 atoms): 1,068 s on 8 vCPUs (AMD EPYC).", "a search by a learned potential (OrbMol-v2, with a cheap continuum), with single points and forces by B3LYP-D4 in C-PCM water in PySCF, 3 runs (28 to 34 atoms): 364 to 1,368 s each on 8 vCPUs (AMD EPYC).", "relaxation of the likeliest forms by B3LYP-D4 in C-PCM water, in PySCF, 2 runs (3 to 9 atoms): 17 to 30 s each on 4 vCPUs (AMD EPYC).", "vibrations by B3LYP-D4 in C-PCM water, in PySCF, 2 runs (3 to 9 atoms): 5 to 64 s each on 4 vCPUs (AMD EPYC, Intel Xeon).", "def2-TZVPD single points in PySCF, in four functionals in SMD water, and in ωB97M-V also in C-PCM and a vacuum, 11 runs (3 to 28 atoms): 11 to 1,083 s each on 4 vCPUs (AMD EPYC, Intel Xeon).", "vibrations by B3LYP-D4 in C-PCM water, in PySCF, 6 runs (22 to 31 atoms): 413 to 1,181 s each on 16 vCPUs (AMD EPYC, Intel Xeon).", "a search of outer waters by a learned potential (OrbMol-v2, with a cheap continuum), 8 runs (45 to 67 atoms): 724 to 1,968 s each on 32 vCPUs (AMD EPYC, Intel Xeon).", "relaxation with outer waters by B3LYP-D4 in C-PCM water, in PySCF, 7 runs (45 to 64 atoms): 525 to 1,038 s each on 16 vCPUs (AMD EPYC, Intel Xeon).", "def2-TZVPD single points in PySCF, in three functionals in SMD water, 3 runs (64 to 67 atoms): 872 to 1,336 s each on 32 vCPUs (AMD EPYC, Intel Xeon).", "def2-TZVPD single points in PySCF, in three functionals in SMD water, 5 runs (45 to 58 atoms): 602 to 1,082 s each on 16 vCPUs (AMD EPYC).", "vibrations with outer waters by B3LYP-D4 in C-PCM water, in PySCF, 13 runs (45 to 67 atoms): 1,414 to 3,777 s each on 32 vCPUs (AMD EPYC, Intel Xeon).", "relaxation of the likeliest forms by B3LYP-D4 in C-PCM water, in PySCF, 3 runs (31 to 34 atoms): 653 to 1,145 s each on 16 vCPUs (AMD EPYC, Intel Xeon).", "def2-TZVPD single points in PySCF, in four functionals in SMD water, and in ωB97M-V also in C-PCM and a vacuum, 5 runs (31 to 34 atoms): 825 to 1,084 s each on 8 vCPUs (AMD EPYC).", "relaxation with outer waters by B3LYP-D4 in C-PCM water, in PySCF (67 atoms): 1,029 s on 32 vCPUs (AMD EPYC)."]}